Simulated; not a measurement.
{"material": "amorphous SiO₂/largely crystalline HfO₂ with an oxide layer of 50% Ce and 50% Sn", "family": "dipole layers between amorphous silica and largely crystalline hafnia", "design": {"dopant": "Sn", "codopant": "Ce", "share": 50}, "added_cations_1e14_per_cm2": {"Ce": 3.63, "Sn": 3.63}, "method": "Learned potentials made this structure. NEP89 quenched the two films, and PET-MAD relaxed them, and then, with every mass set to 25 u, melted the middle of the stack at 5000 K, held it at 3200 K for 4.5 ps, cooled it to 1400 K in 9 ps and then to 100 K, and relaxed it. r²SCAN at 500 eV (PAW, Γ point, dipole correction) then relaxed it for up to 12 steps, towards 0.12 eV/Å. Atoms tagged 0 stayed where the potentials put them, and those tagged 2 moved as one body. The undoped stacks' and crystalline oxides' values were calculated beforehand in the DFT code, with the same PAW files. A threshold shift is the vacuum step of a blank, which is the same stack with a layer of HfO₂, less this stack's.", "check_against_measurements": "This method missed its check: for six elements, differences between mean shifts were 0.32 V off, where 0.25 was allowed and predicting no change gives 0.44. That supports a large change's direction, and not its size. The other quantities are unchecked. No measured shift was compared for Ce. No measured shift was compared for Sn.", "limits": "There is no silicon channel, gate metal or fixed charge, and the layer was put at the interface by hand. The potentials have no explicit long-range electrostatics. PET-MAD's energies favour large dipoles more than r²SCAN's do, so it probably exaggerates differences between layers. The slab's free faces can set its gap. The melt's height is fixed by an assumed volume for each oxide, which the added thickness mostly repeats.", "note": "This is one small glass. Its step scatters from glass to glass by 0.6 to 1.2 V, depending on the layer, so only the mean of many is a prediction. A state's shares are as the DFT code divides it among the atoms, and another division would give other shares.", "zero_of_the_shifts": "The blank only adds HfO₂ to HfO₂, which should shift nothing, yet its vacuum step lies 0.26 ± 0.05 V from that of the stack with no layer, for an unknown cause. So the zero of these shifts is unsure by about that much, and those from the blank were mostly more negative than the measured ones.", "threshold_shift_of_all_cells_V": {"mean": -0.331, "standard_error": 0.055, "cells": 119, "mean_from_the_stack_with_no_layer": -0.073}, "r2SCAN": {"vacuum_step_hafnia_less_silica_eV": -0.05, "slab_gap_eV": 0.615, "highest_filled_state_shares": {"Si": 0.0, "O": 0.95, "Hf": 0.04, "Ce": 0.01, "Sn": 0.01}, "lowest_empty_state_shares": {"Si": 0.0, "O": 0.03, "Hf": 0.0, "Ce": 0.97, "Sn": 0.0}, "threshold_shift_V": -1.782, "largest_force_left_eV_per_angstrom": 0.107, "dopants": {"Ce": {"effective_coordination_number": 3.98, "oxygen_bond_angstrom": 2.161, "share_of_its_oxygens_on_Si": 0.62, "share_of_its_oxygens_on_Hf": 0.19}, "Sn": {"effective_coordination_number": 5.04, "oxygen_bond_angstrom": 2.004, "share_of_its_oxygens_on_Si": 0.5, "share_of_its_oxygens_on_Hf": 0.35}}, "Si_O_Si_bridges": 36, "oxygens_on_one_Si": 24, "O_O_bonds": 0}, "structure_from_the_learned_potentials": {"cell_angstrom": [10.5, 10.5, 30.0], "elements": "Si O O O O Si O Si O O O O O O O O Si O O O O Si Si O Si Si Si Si O O O O O O O O O Si O O O Si Si O O O Si O Si Si Si Si O O Si O O O O O O O Si Si O O Si Si O Si O O Hf O O O Hf O O Hf O Hf Hf Hf O O O Hf Hf Hf O O O O O O O O O O O Hf O Hf Hf O O O Hf Hf O Hf O Hf O O O O O Hf Hf O O O O O Hf O O O O Hf Hf O Hf O O O O O O O Hf Hf Ce O O O O O Ce Sn O O O O O O O Sn O O Sn Ce O Sn O Ce", "tags": "111110011001101000000000011101110111111111001001100110110110101100000001212111111121211212121212122122221121111111212222212221112212211122221222111111111111111111111111", "positions_angstrom": [[10.337, 9.931, 11.392], [7.26, 2.2, 13.795], [0.53, 5.246, 18.599], [1.581, 0.53, 14.409], [4.109, 0.103, 10.657], [8.188, 0.898, 7.095], [1.486, 5.811, 5.446], [4.338, 10.248, 12.235], [0.214, 9.104, 12.687], [5.612, 6.841, 7.443], [10.018, 4.666, 8.706], [7.965, 2.595, 11.117], [7.842, 4.584, 12.714], [2.063, 1.444, 8.066], [3.564, 1.773, 15.735], [3.98, 1.221, 6.118], [5.26, 0.381, 6.688], [0.76, 6.857, 7.762], [5.217, 0.581, 8.289], [10.128, 4.132, 6.199], [8.543, 2.496, 7.422], [6.962, 6.324, 8.241], [1.515, 7.2, 6.355], [6.756, 0.891, 6.283], [4.861, 9.972, 9.397], [2.834, 1.509, 14.306], [9.566, 2.176, 10.862], [6.623, 8.963, 16.103], [9.312, 0.175, 6.121], [3.235, 6.156, 12.495], [2.8, 6.203, 17.113], [2.475, 9.258, 16.894], [3.102, 7.544, 6.569], [9.052, 9.224, 10.523], [4.242, 10.402, 18.592], [5.325, 9.95, 15.953], [6.314, 9.378, 9.983], [1.042, 4.687, 11.477], [1.123, 10.275, 10.369], [10.241, 1.703, 9.419], [6.899, 5.6, 9.704], [9.041, 0.27, 16.962], [1.259, 4.335, 6.16], [4.125, 8.691, 8.704], [1.173, 5.711, 10.153], [7.865, 5.227, 7.376], [2.407, 1.551, 6.436], [6.323, 2.347, 16.437], [9.858, 4.889, 17.498], [0.943, 5.465, 8.583], [9.067, 4.085, 7.455], [7.836, 9.175, 9.417], [7.578, 8.772, 14.806], [0.387, 9.993, 7.985], [7.545, 2.528, 15.39], [3.078, 7.718, 14.724], [1.448, 0.438, 5.74], [9.795, 0.92, 11.841], [5.928, 10.1, 12.564], [7.754, 7.709, 8.674], [3.819, 0.97, 13.131], [8.077, 10.421, 8.44], [7.082, 3.142, 12.468], [3.803, 7.435, 13.279], [0.643, 8.482, 5.803], [5.111, 9.277, 6.364], [0.287, 9.986, 6.362], [4.492, 8.036, 7.247], [2.027, 2.975, 5.702], [0.948, 0.635, 8.987], [1.867, 4.512, 7.663], [10.322, 3.585, 11.137], [8.487, 9.757, 23.015], [8.669, 5.989, 17.374], [4.606, 9.75, 24.501], [6.569, 1.006, 18.911], [2.347, 9.612, 18.997], [0.81, 9.73, 20.639], [8.768, 2.71, 20.794], [2.273, 6.313, 19.236], [8.048, 4.059, 15.407], [4.918, 8.046, 20.47], [0.652, 0.995, 24.112], [7.536, 9.712, 19.375], [7.372, 1.008, 22.732], [8.696, 6.033, 20.683], [4.134, 4.777, 14.768], [5.904, 1.003, 24.126], [7.455, 2.795, 19.213], [3.244, 6.241, 23.021], [6.075, 9.801, 20.799], [1.797, 9.743, 24.54], [5.999, 6.27, 20.606], [4.606, 6.244, 24.503], [3.509, 6.379, 20.927], [1.798, 6.24, 24.54], [6.524, 4.544, 18.899], [7.051, 6.256, 24.554], [1.801, 2.741, 24.539], [10.244, 7.293, 14.956], [4.656, 4.5, 22.538], [0.654, 7.993, 24.117], [4.652, 0.998, 22.54], [0.653, 4.493, 24.116], [3.83, 7.838, 16.643], [1.725, 3.087, 17.374], [4.609, 2.752, 24.495], [3.701, 7.821, 18.826], [10.34, 0.965, 20.377], [10.283, 7.985, 20.453], [2.412, 3.031, 13.907], [4.916, 0.991, 20.346], [9.185, 3.744, 18.498], [10.156, 4.52, 20.415], [9.899, 1.007, 22.528], [3.323, 4.564, 19.209], [9.904, 8.002, 22.533], [4.656, 7.992, 22.543], [9.856, 9.756, 24.486], [5.903, 4.503, 24.128], [8.489, 6.256, 23.021], [6.074, 2.776, 20.719], [7.374, 8.004, 22.735], [7.052, 2.754, 24.548], [7.049, 9.754, 24.545], [8.815, 9.932, 20.914], [4.973, 4.514, 20.422], [8.176, 7.244, 12.332], [2.125, 0.993, 22.724], [9.858, 6.251, 24.494], [3.509, 2.556, 20.924], [8.487, 2.757, 23.017], [3.242, 9.744, 23.023], [3.485, 9.722, 20.842], [7.491, 6.44, 19.053], [4.377, 2.336, 18.569], [9.901, 4.505, 22.532], [2.13, 7.991, 22.731], [7.374, 4.51, 22.737], [2.126, 4.492, 22.726], [1.118, 7.972, 18.921], [9.86, 2.753, 24.488], [5.905, 8.0, 24.13], [3.242, 2.744, 23.018], [2.543, 4.256, 15.984], [0.137, 5.533, 12.536], [7.675, 9.757, 17.144], [5.889, 7.588, 16.519], [0.065, 4.697, 16.052], [8.829, 8.088, 19.119], [8.652, 5.65, 11.014], [3.83, 4.247, 12.845], [10.235, 9.911, 16.414], [2.419, 3.875, 11.485], [9.156, 0.704, 18.585], [5.401, 7.226, 13.452], [6.359, 8.104, 18.976], [0.821, 6.195, 20.814], [1.498, 0.931, 19.012], [4.884, 1.097, 17.057], [5.512, 3.408, 12.152], [3.552, 8.852, 12.484], [2.45, 2.715, 19.172], [9.117, 5.728, 14.6], [0.819, 2.876, 20.442], [6.84, 8.459, 13.024], [8.688, 1.511, 15.996], [0.959, 9.09, 14.838]]}, "structure_after_r2SCAN": {"cell_angstrom": [10.5, 10.5, 30.0], "elements": "Si O O O O Si O Si O O O O O O O O Si O O O O Si Si O Si Si Si Si O O O O O O O O O Si O O O Si Si O O O Si O Si Si Si Si O O Si O O O O O O O Si Si O O Si Si O Si O O Hf O O O Hf O O Hf O Hf Hf Hf O O O Hf Hf Hf O O O O O O O O O O O Hf O Hf Hf O O O Hf Hf O Hf O Hf O O O O O Hf Hf O O O O O Hf O O O O Hf Hf O Hf O O O O O O O Hf Hf Ce O O O O O Ce Sn O O O O O O O Sn O O Sn Ce O Sn O Ce", "tags": "111110011001101000000000011101110111111111001001100110110110101100000001212111111121211212121212122122221121111111212222212221112212211122221222111111111111111111111111", "positions_angstrom": [[10.384, 9.928, 11.394], [7.374, 2.136, 13.707], [0.832, 5.131, 18.463], [1.763, 0.516, 14.417], [4.146, 0.132, 10.649], [8.188, 0.898, 7.095], [1.486, 5.811, 5.446], [4.465, 10.249, 12.204], [0.298, 9.075, 12.648], [5.612, 6.841, 7.443], [10.018, 4.666, 8.706], [8.019, 2.576, 11.047], [7.891, 4.541, 12.655], [2.063, 1.444, 8.066], [3.867, 1.72, 15.668], [3.98, 1.221, 6.118], [5.26, 0.381, 6.688], [0.76, 6.857, 7.762], [5.217, 0.581, 8.289], [10.128, 4.132, 6.199], [8.543, 2.496, 7.422], [6.962, 6.324, 8.241], [1.515, 7.2, 6.355], [6.756, 0.891, 6.283], [4.861, 9.972, 9.397], [3.015, 1.489, 14.304], [9.61, 2.15, 10.852], [6.91, 8.889, 15.935], [9.312, 0.175, 6.121], [3.437, 6.123, 12.381], [3.068, 6.157, 16.972], [2.776, 9.176, 16.756], [3.102, 7.544, 6.569], [9.048, 9.282, 10.53], [4.512, 10.296, 18.452], [5.602, 9.863, 15.83], [6.315, 9.351, 9.964], [1.105, 4.641, 11.465], [1.151, 10.281, 10.355], [10.241, 1.694, 9.395], [6.904, 5.585, 9.692], [9.318, 0.161, 16.827], [1.259, 4.335, 6.16], [4.125, 8.691, 8.704], [1.205, 5.678, 10.147], [7.865, 5.227, 7.376], [2.407, 1.551, 6.436], [6.674, 2.24, 16.405], [10.182, 4.746, 17.364], [0.943, 5.465, 8.583], [9.067, 4.085, 7.455], [7.845, 9.177, 9.417], [7.835, 8.792, 14.602], [0.387, 9.993, 7.985], [7.826, 2.403, 15.277], [3.36, 7.642, 14.629], [1.448, 0.438, 5.74], [9.86, 0.922, 11.853], [6.067, 10.134, 12.493], [7.754, 7.709, 8.674], [3.959, 0.965, 13.095], [8.077, 10.421, 8.44], [7.14, 3.091, 12.41], [4.028, 7.392, 13.164], [0.643, 8.482, 5.803], [5.111, 9.277, 6.364], [0.287, 9.986, 6.362], [4.492, 8.036, 7.247], [2.027, 2.975, 5.702], [0.948, 0.635, 8.987], [1.867, 4.512, 7.663], [10.373, 3.557, 11.12], [8.792, 9.624, 22.854], [8.984, 5.845, 17.221], [4.911, 9.617, 24.341], [6.824, 0.861, 18.749], [2.612, 9.501, 18.872], [1.087, 9.601, 20.484], [9.066, 2.577, 20.632], [2.565, 6.206, 19.1], [8.401, 3.899, 15.306], [5.219, 7.909, 20.318], [0.957, 0.863, 23.952], [7.815, 9.579, 19.226], [7.677, 0.875, 22.571], [9.002, 5.914, 20.524], [4.44, 4.737, 14.651], [6.208, 0.87, 23.965], [7.745, 2.647, 19.046], [3.549, 6.108, 22.86], [6.366, 9.665, 20.644], [2.102, 9.61, 24.379], [6.304, 6.131, 20.437], [4.911, 6.112, 24.342], [3.823, 6.229, 20.759], [2.103, 6.108, 24.379], [6.827, 4.406, 18.736], [7.356, 6.124, 24.393], [2.106, 2.609, 24.378], [10.502, 7.258, 14.949], [4.961, 4.368, 22.377], [0.959, 7.861, 23.956], [4.957, 0.865, 22.38], [0.958, 4.36, 23.955], [4.142, 7.771, 16.534], [1.921, 2.942, 17.264], [4.914, 2.62, 24.334], [3.99, 7.722, 18.684], [10.622, 0.85, 20.24], [10.566, 7.847, 20.294], [2.592, 3.02, 13.936], [5.206, 0.862, 20.209], [9.493, 3.603, 18.342], [10.452, 4.389, 20.274], [10.204, 0.875, 22.368], [3.615, 4.451, 18.973], [10.208, 7.869, 22.372], [4.961, 7.86, 22.382], [10.161, 9.624, 24.326], [6.208, 4.37, 23.967], [8.794, 6.124, 22.86], [6.379, 2.642, 20.554], [7.679, 7.872, 22.575], [7.357, 2.621, 24.387], [7.354, 9.622, 24.384], [9.106, 9.813, 20.743], [5.267, 4.367, 20.239], [8.293, 7.229, 12.114], [2.43, 0.86, 22.564], [10.162, 6.118, 24.333], [3.815, 2.465, 20.761], [8.792, 2.625, 22.856], [3.547, 9.611, 22.862], [3.776, 9.591, 20.691], [7.783, 6.309, 18.907], [4.661, 2.247, 18.434], [10.206, 4.372, 22.371], [2.435, 7.859, 22.57], [7.679, 4.377, 22.576], [2.431, 4.36, 22.565], [1.406, 7.849, 18.77], [10.165, 2.62, 24.328], [6.21, 7.868, 23.969], [3.547, 2.612, 22.857], [2.926, 4.162, 16.018], [0.233, 5.472, 12.553], [7.965, 9.637, 16.993], [6.209, 7.487, 16.302], [0.396, 4.628, 15.913], [9.108, 7.958, 18.959], [8.668, 5.559, 10.983], [3.936, 4.207, 12.805], [10.548, 9.792, 16.389], [2.477, 3.838, 11.489], [9.393, 0.648, 18.428], [5.633, 7.205, 13.248], [6.638, 7.969, 18.8], [1.127, 6.07, 20.672], [1.776, 0.819, 18.895], [5.195, 0.994, 16.961], [5.584, 3.348, 12.068], [3.713, 8.83, 12.426], [2.723, 2.596, 19.028], [9.406, 5.655, 14.596], [1.125, 2.762, 20.325], [7.021, 8.494, 12.861], [8.967, 1.319, 15.758], [1.246, 9.011, 14.786]]}, "run_times": ["melt and quench of 2 cells with the learned potential PET-MAD, 64 runs (168 atoms): 2,200 to 5,643 s each on 4 vCPUs (AMD EPYC, Intel Xeon).", "r²SCAN relaxation, 127 runs (168 atoms): 482 to 7,716 s each on 16 vCPUs (AMD EPYC, Intel Xeon).", "HSE06 single point, 4 runs (168 atoms): 494 to 1,278 s each on 16 vCPUs (AMD EPYC, Intel Xeon)."]}